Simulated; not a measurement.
{"formula": "CaMgNiF6", "space_group": "P-31c", "property": "electronic permittivity and Born charges", "method": {"name": "HSE06 perturbation theory, with the ions held, on the structure from r²SCAN+U (U = 2.4 eV on Ni), in its magnetic order", "program": "dft", "known_error": "In our tests of HSE06 on 15 magnetic insulators, beside four in which it gave no value or didn't finish, the electronic permittivity was typically 6% from the measured one, and no crystal's mean error was much over 10%, except in two compounds of Eu, whose values were 20 and 51% too high."}, "notes": ["The indices and the reflectance, at normal incidence, hold well below the gap and above the vibrations, and the polarisability is by Clausius and Mossotti's relation. A single permittivity is a mean over directions, and the single index and the reflectance follow from the mean electronic permittivity. The principal indices are listed lowest first, and the birefringence is their spread.", "Tensors have x along a and y in the plane of a and b, and a Born tensor is that of the atom at its site's listed position, with a row for each direction of the field.", "The structure's stability wasn't tested in HSE06.", "The remaining notes are on the crystal's structure and ground state.", "In our tests on five chlorides and bromides, the gap in r²SCAN with a U was up to 1.5 eV too narrow. We have tested no fluoride, whose gap may be several eV too narrow.", "r²SCAN+U can choose the wrong magnetic order, or give one to a crystal that really has none."], "caution": "The crystal's structure or ground state is in some doubt; see the notes after the results.", "values": {"electronic_permittivity": 2.07, "refractive_index": 1.44, "principal_refractive_indices": [1.426, 1.444, 1.444], "birefringence": 0.018, "reflectance_below_the_gap": 0.032, "electronic_polarisability_Å3_per_formula_unit": 7.1, "electronic_permittivity_tensor": [[2.09, 0, 0], [0, 2.09, 0], [0, 0, 2.03]], "born_charges_e": [{"site": "Ca", "mean": 2.39, "tensor": [[2.32, -0.08, 0], [0.08, 2.32, 0], [0, 0, 2.54]]}, {"site": "Mg", "mean": 2.0, "tensor": [[2.12, 0, 0], [0, 2.12, 0], [0, 0, 1.75]]}, {"site": "Ni", "mean": 2.01, "tensor": [[2.1, 0, 0], [0, 2.1, 0], [0, 0, 1.82]]}, {"site": "F", "mean": -1.07, "tensor": [[-1.19, 0.02, 0.25], [0.01, -1.0, -0.21], [0.25, -0.22, -1.02]]}]}, "structure": {"cell": {"a": 5.177, "c": 9.76}, "sites": [["Ca", "2b", 0, 0, 0], ["Mg", "2c", "1/3", "2/3", 0.25], ["Ni", "2d", "2/3", "1/3", 0.25], ["F", "12i", 0.0036, 0.3555, 0.139]], "relaxed_in": "r²SCAN+U (U = 2.4 eV on Ni)", "starting_structure": "a calculated one from the Alexandria database"}, "ground_state": {"method": "r²SCAN+U", "program": "dft", "energy_above_hull_meV_per_atom": 20, "magnetic_order": "ferromagnetic", "kind_of_order_is_decided_in_this_method": false}, "notes_on_the_results": {"notes": ["The remaining notes are on the crystal's structure and ground state.", "The magnetic order is undecided, since the lowest states are too close to rank with confidence."]}, "run_times": {"this_property": ["HSE06 single point (18 atoms, 12 k-points, spin-polarised): 13 s on 16 vCPUs (AMD EPYC).", "HSE06 DFPT permittivity and Born charges with their ground state (18 atoms, 12 k-points, further k-points of its own for the field's response, spin-polarised): 2.4 min on 16 vCPUs (AMD EPYC).", "Together these used 42 vCPU-minutes."]}}